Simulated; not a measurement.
{"formula": "Mg3Ag2Zn3", "space_group": "Pmmm", "property": "Bader charges", "method": {"name": "r²SCAN, with Bader's analysis of the density", "program": "our DFT code", "known_error": "In our tests on over 100 crystals, our DFT code's and VASP's mean charges of an element differed by 0.01 e in the median, and by about 0.3 e at most, in perchlorates, where our DFT code's match a calculation with all the electrons."}, "notes": ["Sites are numbered by element in the order of the structure's list, and are given only where an element's atoms differ by 0.05 e or more.", "A Bader charge is not an oxidation state: in a salt it's usually smaller, and in an alloy it also counts how the atoms share the space.", "Our own script averages the atoms' charges, and gives any maximum of the density on a bond between two like atoms of a non-metal or metalloid to those atoms.", "Electrons between the atoms, as in an electride, count as an atom's unless the density has a maximum there."], "structure": {"cell": {"a": 4.478, "b": 4.526, "c": 6.65}, "sites": [["Mg", "1a", 0, 0, 0], ["Mg", "1c", 0, 0, 0.5], ["Mg", "1f", 0.5, 0.5, 0], ["Ag", "2s", 0.5, 0, 0.2579], ["Zn", "1h", 0.5, 0.5, 0.5], ["Zn", "2r", 0, 0.5, 0.2673]], "relaxed_in": "r²SCAN", "starting_structure": "a calculated one from the Alexandria database"}, "values": {"mean_charges_e": {"Mg": 1.56, "Ag": -1.34, "Zn": -0.67}, "charges_of_unlike_sites_e": {"Zn1": -0.06, "Zn2": -0.97}, "mean_basin_volumes_Å3": {"Mg": 6.1, "Ag": 26.8, "Zn": 20.9}}, "ground_state": {"method": "r²SCAN", "program": "our DFT code", "energy_above_hull_meV_per_atom": 81, "magnetic_order": "none"}, "run_times": {"this_property": ["Our DFT code, r²SCAN single point with Bader charges (8 atoms, 640 k-points): 38 s on 4 vCPUs (Intel Xeon)."]}}